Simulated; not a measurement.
{"step": "cyclo[CCHCH(O)CHCHCH]* → CHCHCHCCHCHO*", "face": "Ir(111)", "about": "Part of a network of reactions for the thermal atomic layer deposition of Ir on itself. The slab was cut from the crystal at rev-vdW-DF2's lattice (a = 3.859 Å), and is 11.1 Å thick, with its lowest 67% of atoms held. In rev-vdW-DF2's tests of this slab with Cl, CO and an adatom, a finer k-mesh than the energies' moved an energy of adsorption by up to 0.02 eV (1.0%), a wider cell (where the site was the same) by 0.05 eV (2.3%), and more held layers by 0.06 eV (2.9%), where the percentages are of those energies' mean size.", "method": "Plane-wave PAW DFT in our DFT code. rev-vdW-DF2 made the structures and vibrations, from starts that learned potentials proposed, and r²SCAN+rVV10, optB88-vdW and RPBE are single points on those structures. optB88-vdW is close kin to rev-vdW-DF2, so their agreement shows little, and RPBE has no dispersion, so it binds large fragments too weakly. A star marks what is adsorbed. Each fragment is alone in its cell on a clean face, where a film that grows is crowded and rough. Energies are electronic, with no zero-point energy unless they say so. The slab is Ir96, with its lowest 64 atoms held, in a cell of 1.03 nm² by 27.5 Å, with a dipole correction. Its k-mesh is 2×2 shifted for structures and 3×3 shifted for energies, which are extrapolated from a Gaussian smearing of 0.2 eV. Each energy had a search for lower electronic states. rev-vdW-DF2's also tested for a magnet, and the other methods have spin only where it found one. Wavenumbers are with the slab held still, so by the reduced mass the stretch of a bond to one of its atoms is too low, by up to about half where that atom is much the lighter. Reactants and products are each at their lowest found, and apart, from runs that aren't among those timed here. Atoms count as bonded within 1.22 times the sum of their covalent radii plus 0.1 Å, and hollows of different stacking aren't told apart.", "search": "The learned potential PET-MAD began 18 scans and 40 guesses with the bonds half made, and refined the lowest, which it also tried at 24 other places. Another learned potential climbed from 32 copies of the lowest tops. DFT tried 2 of the lowest paths, and a lower one may exist. Moves between sites and conformers are taken to be faster than the step. One calculator jumped between all these structures, which is the likely cause of any warning on its trajectory's energy.", "known_errors": ["Against 15 barriers of small molecules on Ru, Rh, Ir and NiAl, derived from measurements (three are those of functionals that match molecular beams, one of them RPBE), the mean absolute error was 0.41 eV (46% of the mean size) in rev-vdW-DF2, 0.50 (55%) in r²SCAN+rVV10, 0.35 (39%) in optB88-vdW and 0.16 (18%) in RPBE. On average rev-vdW-DF2 put the 7 from the gas 0.56 eV (77%) too low, the 5 splittings on the surface 0.29 eV (31%) too low and the 3 recombinations 0.28 eV (22%) too high. In rev-vdW-DF2, 29 differences between them of over 0.2 eV (0.87 on average) were 58% off, and 86% had the right sign. So rev-vdW-DF2 missed our pass mark (0.2 eV and 25%, with differences under 50% off and 85% right in sign). RPBE met it. Trends between faces are barely tested. No measured case had a halogen, a precursor or a large ligand, or was on Mo or a silicide.", "A random 162 steps were searched again on PET-MAD alone, about three times as hard and from another seed. In rev-vdW-DF2 its top was over 0.1 eV lower (about 14% of a typical barrier) in 24, and that much higher in 11. Only 10 of the lower ones were converged saddles that lead to the products, and those were at most 0.5 eV lower.", "As a test of the program alone, VASP made r²SCAN+rVV10 single points on the same structures for 1099 steps of smaller fragments without spin. Its barriers differed from our DFT code's by a mean 0.004 eV (0.6% of their mean size), and by at most 0.03."], "outcome": "The top is a saddle that was converged on DFT's forces, with a negative curvature along its mode. DFT relaxations from its two sides gave the structures before and after it. Those could stop at 0.05 eV/Å, so either may be a shelf and no true minimum.", "top_above_the_reactants_eV": {"rev-vdW-DF2": 1.04, "r²SCAN+rVV10": 1.11, "optB88-vdW": 0.99, "RPBE": 0.96, "range": "0.15 eV, 15% of their mean size (0.12 eV without RPBE)"}, "reaction_energy_eV": {"rev-vdW-DF2": -0.49, "r²SCAN+rVV10": -0.59, "optB88-vdW": -0.46, "RPBE": -0.56, "range": "0.13 eV, 25% of their mean size (0.13 eV without RPBE)", "signs": "agree"}, "rates": {"about": "By transition-state theory, at kT/h over the highest in free energy of the top and the two sides, with no tunnelling, diffusion or count of equivalent paths. Where two fragments meet, a constant is per site, and is to be multiplied by both coverages. The adsorbate's atoms vibrate harmonically on a rigid slab, with imaginary modes and those under 50 cm⁻¹ raised to that, which understates the entropy of what is loosely bound.", "°C": [200, 300, 400], "forward": {"rev-vdW-DF2_zero_point_change_to_the_top_eV": -0.09, "rev-vdW-DF2_prefactor_over_the_top_at_300_°C_per_s": "1.9e+13", "log10_rate_constant_per_s": {"rev-vdW-DF2": [3.0, 4.8, 6.2], "r²SCAN+rVV10": [2.2, 4.3, 5.7], "optB88-vdW": [3.6, 5.3, 6.6], "RPBE": [3.9, 5.6, 6.8], "range": [1.7, 1.3, 1.1], "range_without_RPBE": [1.4, 1.0, 0.9]}}, "backward": {"rev-vdW-DF2_zero_point_change_to_the_top_eV": -0.02, "rev-vdW-DF2_prefactor_over_the_top_at_300_°C_per_s": "4.4e+12", "log10_rate_constant_per_s": {"rev-vdW-DF2": [-3.5, -0.7, 1.3], "r²SCAN+rVV10": [-5.3, -2.2, 0.1], "optB88-vdW": [-2.6, 0.1, 2.0], "RPBE": [-3.4, -0.6, 1.4], "range": [2.7, 2.3, 1.9], "range_without_RPBE": [2.7, 2.3, 1.9]}}}, "in_rev-vdW-DF2": {"apart": {"cyclo[CCHCH(O)CHCHCH]*": "O to 1 Ir; C to 1 Ir (×4); C to 2 Ir", "CHCHCHCCHCHO*": "C to 2 Ir (×2); C to 1 Ir (×3); O to 1 Ir"}, "along_the_path": {"before": {"eV_against_the_top_on_the_structures_mesh": -1.06, "parting_C2–C11_Å": 1.54, "bonded": "O to 1 Ir; C to 1 Ir (×4); C to 2 Ir"}, "top": {"eV_against_the_top_on_the_structures_mesh": 0.0, "parting_C2–C11_Å": 2.1, "bonded": "O to 1 Ir; C to 1 Ir (×3); C to 3 Ir"}, "after": {"eV_against_the_top_on_the_structures_mesh": -0.21, "parting_C2–C11_Å": 2.73, "bonded": "O to 1 Ir; C to 1 Ir (×3); C to 3 Ir"}}, "at_the_top": {"bonds_to_the_slab_Å": {"O1–Ir(s)": [2.11], "C4–Ir(s)": [2.07], "C6–Ir(s)": [2.1, 2.3, 2.45], "C7–Ir(s)": [2.14], "C11–Ir(s)": [2.06]}, "own_bonds_Å": {"O1–C2": 1.3, "C2–C4": 1.52, "C4–C6": 1.48, "C6–C7": 1.49, "C7–C9": 1.45, "C9–C11": 1.39}, "bader_charge_e": -0.6, "bader_charges_e": {"O1": -1.01, "C2": 0.74, "C4": -0.11, "C6": -0.2, "C7": -0.1, "C9": -0.02, "C11": -0.17}, "work_function_eV": {"clean": 5.75, "with_it": 4.68}, "d_band_centre_of_the_bonded_atoms_when_clean_eV": -2.13, "largest_move_of_a_slab_atom_Å": 0.21, "wavenumbers_cm-1": "403i 125 177 189 251 321 349 382 406 444 468 527 603 627 758 799 829 849 877 919 941 988 1010 1105 1145 1206 1230 1269 1296 1311 1416 2925 2953 2993 3018 3037", "structure_Å": "O1 0.00 0.00 2.17; C2 -1.17 -0.32 2.64; H3 -1.16 -0.40 3.74; C4 -2.44 0.23 2.02; H5 -2.63 1.25 2.38; C6 -3.65 -0.55 1.68; C7 -3.72 -1.97 2.13; H8 -4.68 -2.24 2.59; C9 -2.53 -2.56 2.69; H10 -2.63 -3.12 3.64; C11 -1.27 -2.35 2.14; H12 -0.41 -2.72 2.72; Ir(s) 0.41 0.09 0.10; Ir(s) -2.29 0.13 -0.04; Ir(s) -3.70 -2.35 0.02; Ir(s) -5.01 0.09 0.21; Ir(s) -0.96 -2.32 0.11"}}, "run_times": ["a search for a fragment's poses with the learned potential PET-MAD (108 atoms): 857 s on 16 vCPUs (AMD EPYC).", "a search for a step's saddles with the learned potential PET-MAD (108 atoms): 1,681 s on 16 vCPUs (AMD EPYC).", "rev-vdW-DF2 search for a saddle and its ends in our DFT code, with the learned potential PET-MAD choosing the steps, 2 runs (108 atoms): 658 to 661 s each on 16 vCPUs (AMD EPYC).", "rev-vdW-DF2 relaxation of a slab in our DFT code (96 atoms): 58 s on 16 vCPUs (AMD EPYC).", "rev-vdW-DF2 single point on a slab in our DFT code, with a search for lower electronic states, 3 runs (96 to 108 atoms): 30 to 687 s each on 16 vCPUs (AMD EPYC).", "r²SCAN+rVV10 single point on a slab in our DFT code, with a search for lower electronic states, 2 runs (96 to 108 atoms): 206 to 242 s each on 16 vCPUs (AMD EPYC).", "optB88-vdW single point on a slab in our DFT code, with a search for lower electronic states, 2 runs (96 to 108 atoms): 52 to 114 s each on 16 vCPUs (AMD EPYC).", "RPBE single point on a slab in our DFT code, with a search for lower electronic states, 2 runs (96 to 108 atoms): 39 to 89 s each on 16 vCPUs (AMD EPYC).", "searches for saddles and their ends with a learned potential, and not DFT (108 atoms): 16 s on one shared H100.", "rev-vdW-DF2 force constants of an adsorbate by finite differences in our DFT code, 2 runs (108 atoms): 1,030 to 1,058 s each on 16 vCPUs (AMD EPYC)."]}